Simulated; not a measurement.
{"material": "amorphous Sn₀.₆Sc₀.₄O₁.₈ on 4H-SiC", "family": "amorphous insulators on GaN and silicon carbide", "design": {"channel": "4H-SiC", "host": "Sn", "guest": "Sc", "share": 0.4, "nitrogen": 0}, "what": "one cell of amorphous Sn₀.₆Sc₀.₄O₁.₈", "formula": "Sc16Sn24O72", "method": "Quenched from the melt with the learned potential PET-MAD, which also gave the vibrations, and relaxed with its cell in r²SCAN (our DFT code). The gap with vibrations is from one snapshot, so its difference from the gap at rest is noisy. A gap is at Γ. It passes over one filled level for every 20 anions, and up to as many empty ones that are spread over fewer than ten atoms. The optical permittivity is from r²SCAN in VASP.", "check_against_measurements": {"summary": "Barriers for holes were compared with 18 photoemission values from three groups, mostly of simple oxides on GaN. A change of insulator within one group's values was 0.63 eV off, against 1.03 eV for predicting no change, but among the metal oxides alone it was hardly better than predicting no change. Barriers for electrons failed the same check (1.6 eV off, no better than no change), and oxynitrides, the interface's own dipole and the other properties are unchecked.", "properties": {"barrier for holes": {"bar": "missed, with an error in a change of 0.63 eV, where 0.5 was allowed and predicting no change gives 1.03", "least_change_taken_as_resolved": "0.65 eV"}}, "failed": {"barrier for electrons": "an error in a change of 1.63 eV, against a bar of 0.50 and 1.60 for predicting no change"}}, "known_limit": "Against 12 measured cases on GaN and SiC, ten of this method's conduction edges were within about 0.8 eV, as often high as low. MgO's was about 3 eV too low, and that of an oxide of Al and Ti 1.5 eV too high. So a change in the barrier for electrons between insulators was no better than predicting none.", "caveats": ["By our own rule, a cell is partly crystallised if its cations' strongest Bragg peak is over half a perfect crystal's. Glassy ones have 0.15 to 0.4 of it, and some lie between.", "The hybrid's gaps of these glasses can miss those of real films by about 2 eV either way. Silica's is 9.9 eV against a measured 8.9 (Afanas'ev and Stesmans, 2000), and MgO's barriers on GaN are 2.3 eV for holes and 0.1 for electrons, against a measured 1.2 and 2.8 (Supardan and colleagues, 2019)."], "quench_ps": 13.8, "partly_crystallised": false, "density_g_cm3": 5.089, "optical_permittivity_zz": 3.91, "gap_ev": {"r2scan": 2.618, "hse06": 3.647, "dielectric_dependent_pbe0": 4.442, "dielectric_dependent_pbe0_with_vibrations": 4.238}, "cations": {"Sc": {"anions_around": 5.875, "median_bond_angstrom": 2.112}, "Sn": {"anions_around": 5.5, "median_bond_angstrom": 2.053}}, "largest_force_left_ev_angstrom": 0.033, "structure_from_learned_potential": {"lattice_angstrom": [[11.576, 0.0, 0.0], [0.0, 11.576, 0.0], [0.0, 0.0, 11.576]], "sites_fractional": [["O", 0.1296, 0.3318, 0.5806], ["Sc", 0.7207, 0.3771, 0.9166], ["Sc", 0.5942, 0.683, 0.2654], ["Sc", 0.1575, 0.5707, 0.9156], ["Sn", 0.4478, 0.0736, 0.4846], ["O", 0.978, 0.7287, 0.2096], ["O", 0.2318, 0.5785, 0.1479], ["O", 0.0007, 0.5846, 0.8104], ["Sn", 0.4628, 0.9546, 0.8084], ["O", 0.6167, 0.7133, 0.4327], ["O", 0.0983, 0.5354, 0.3455], ["Sn", 0.2192, 0.2331, 0.4694], ["Sc", 0.0459, 0.0896, 0.1297], ["O", 0.5412, 0.6711, 0.0188], ["O", 0.3134, 0.9538, 0.931], ["O", 0.6552, 0.2913, 0.0686], ["O", 0.9228, 0.3605, 0.4283], ["O", 0.6551, 0.5251, 0.2497], ["O", 0.546, 0.8322, 0.1779], ["Sc", 0.4033, 0.3933, 0.9339], ["Sn", 0.2618, 0.1228, 0.9447], ["Sn", 0.279, 0.619, 0.5905], ["Sc", 0.1487, 0.7643, 0.1451], ["Sc", 0.9866, 0.0047, 0.4345], ["O", 0.2304, 0.0719, 0.1273], ["O", 0.3748, 0.2297, 0.547], ["Sn", 0.4132, 0.9155, 0.0755], ["O", 0.0228, 0.5178, 0.0445], ["O", 0.7533, 0.7218, 0.1633], ["Sc", 0.6661, 0.7944, 0.0209], ["O", 0.4411, 0.1246, 0.8688], ["Sn", 0.7792, 0.7801, 0.4622], ["O", 0.3102, 0.5089, 0.4672], ["O", 0.7245, 0.9544, 0.1001], ["O", 0.689, 0.8286, 0.6028], ["O", 0.185, 0.7432, 0.3191], ["Sn", 0.4007, 0.2076, 0.7199], ["O", 0.8848, 0.3138, 0.9294], ["Sn", 0.6113, 0.9692, 0.2618], ["O", 0.5564, 0.4524, 0.8726], ["Sn", 0.0095, 0.845, 0.924], ["O", 0.3139, 0.1087, 0.3712], ["Sn", 0.7257, 0.131, 0.0677], ["Sn", 0.6877, 0.1449, 0.6903], ["O", 0.079, 0.8581, 0.7685], ["O", 0.5304, 0.5843, 0.6706], ["O", 0.4701, 0.7895, 0.7503], ["O", 0.6907, 0.1202, 0.2502], ["Sn", 0.0273, 0.3459, 0.0085], ["Sn", 0.7725, 0.8883, 0.7501], ["O", 0.3752, 0.7436, 0.5284], ["O", 0.7285, 0.1744, 0.8793], ["O", 0.04, 0.9132, 0.0778], ["O", 0.8718, 0.9455, 0.885], ["O", 0.6854, 0.4853, 0.511], ["Sn", 0.3439, 0.1809, 0.2065], ["O", 0.8716, 0.1184, 0.4597], ["O", 0.4306, 0.6224, 0.2662], ["O", 0.7043, 0.328, 0.32], ["O", 0.209, 0.6227, 0.7434], ["O", 0.834, 0.0466, 0.6927], ["O", 0.6901, 0.7367, 0.8458], ["O", 0.7593, 0.8907, 0.3289], ["O", 0.1949, 0.3065, 0.3166], ["O", 0.8905, 0.4768, 0.2332], ["O", 0.3494, 0.5663, 0.9268], ["O", 0.9912, 0.2286, 0.7377], ["Sc", 0.9523, 0.2399, 0.5694], ["Sn", 0.5785, 0.374, 0.2047], ["Sn", 0.8826, 0.6051, 0.1133], ["O", 0.4138, 0.0338, 0.6525], ["O", 0.1152, 0.6757, 0.5436], ["O", 0.9802, 0.9986, 0.2661], ["O", 0.8923, 0.1136, 0.0514], ["O", 0.6106, 0.1205, 0.5212], ["O", 0.945, 0.8359, 0.4749], ["Sc", 0.1486, 0.3027, 0.7505], ["Sn", 0.2667, 0.5876, 0.3205], ["Sn", 0.3948, 0.613, 0.092], ["Sn", 0.0347, 0.3857, 0.2987], ["O", 0.0871, 0.1653, 0.9618], ["O", 0.4627, 0.2756, 0.2824], ["O", 0.0927, 0.1212, 0.4992], ["O", 0.4591, 0.4473, 0.1002], ["O", 0.5654, 0.2681, 0.7069], ["O", 0.7801, 0.5295, 0.9898], ["O", 0.8731, 0.7403, 0.7084], ["O", 0.0292, 0.2757, 0.1657], ["O", 0.772, 0.2704, 0.5994], ["O", 0.8575, 0.6331, 0.4137], ["Sc", 0.6375, 0.4327, 0.6563], ["Sc", 0.9075, 0.1391, 0.8619], ["Sc", 0.0279, 0.6943, 0.3863], ["Sn", 0.049, 0.7075, 0.6966], ["O", 0.1543, 0.3934, 0.9041], ["O", 0.3216, 0.78, 0.1087], ["O", 0.2341, 0.154, 0.7733], ["O", 0.5091, 0.9424, 0.3971], ["O", 0.4681, 0.0518, 0.1651], ["O", 0.5392, 0.9063, 0.9588], ["Sc", 0.7292, 0.1945, 0.4203], ["Sc", 0.8762, 0.8806, 0.1857], ["O", 0.7616, 0.4779, 0.7659], ["O", 0.6264, 0.9902, 0.7554], ["Sc", 0.5184, 0.6251, 0.8461], ["Sn", 0.5337, 0.7379, 0.5896], ["Sn", 0.7823, 0.4748, 0.3755], ["Sn", 0.8286, 0.6181, 0.8405], ["O", 0.3367, 0.3571, 0.7747], ["O", 0.3342, 0.254, 0.0396], ["O", 0.8831, 0.7318, 0.9767], ["O", 0.1267, 0.7263, 0.9767]]}, "structure_after_r2scan": {"lattice_angstrom": [[11.568, 0.356, 0.209], [0.356, 11.506, 0.17], [0.209, 0.17, 11.589]], "sites_fractional": [["O", 0.12, 0.3298, 0.5735], ["Sc", 0.7269, 0.3961, 0.9257], ["Sc", 0.586, 0.6779, 0.2692], ["Sc", 0.1634, 0.5614, 0.9133], ["Sn", 0.4585, 0.0864, 0.487], ["O", 0.9699, 0.7313, 0.211], ["O", 0.2344, 0.5755, 0.1527], ["O", 0.0105, 0.5783, 0.809], ["Sn", 0.4659, 0.9628, 0.8136], ["O", 0.6121, 0.7199, 0.4302], ["O", 0.1004, 0.5275, 0.3468], ["Sn", 0.2134, 0.2205, 0.4722], ["Sc", 0.049, 0.0821, 0.1368], ["O", 0.5341, 0.6699, 0.0045], ["O", 0.3096, 0.9654, 0.9261], ["O", 0.6566, 0.2936, 0.0653], ["O", 0.925, 0.3681, 0.4336], ["O", 0.6492, 0.5161, 0.2539], ["O", 0.5316, 0.8286, 0.1799], ["Sc", 0.4169, 0.3827, 0.9348], ["Sn", 0.2617, 0.137, 0.9449], ["Sn", 0.3128, 0.6102, 0.5962], ["Sc", 0.1432, 0.7553, 0.1441], ["Sc", 0.9794, 0.0019, 0.4454], ["O", 0.238, 0.0647, 0.1318], ["O", 0.3682, 0.2372, 0.5448], ["Sn", 0.3929, 0.9239, 0.0812], ["O", 0.0266, 0.5155, 0.0531], ["O", 0.7398, 0.7161, 0.1646], ["Sc", 0.6569, 0.791, 0.0193], ["O", 0.4379, 0.139, 0.873], ["Sn", 0.7718, 0.7818, 0.455], ["O", 0.3223, 0.5052, 0.4668], ["O", 0.7176, 0.9476, 0.0898], ["O", 0.6859, 0.8205, 0.6045], ["O", 0.1751, 0.7404, 0.3176], ["Sn", 0.4, 0.2203, 0.7171], ["O", 0.8848, 0.3118, 0.9419], ["Sn", 0.6016, 0.9634, 0.2482], ["O", 0.562, 0.4518, 0.862], ["Sn", 0.0164, 0.8449, 0.9194], ["O", 0.3194, 0.102, 0.3788], ["Sn", 0.7212, 0.1251, 0.0517], ["Sn", 0.6934, 0.1432, 0.6854], ["O", 0.0934, 0.8492, 0.7646], ["O", 0.4897, 0.5905, 0.6606], ["O", 0.4744, 0.7979, 0.7535], ["O", 0.6766, 0.1158, 0.2279], ["Sn", 0.0241, 0.3461, 0.0172], ["Sn", 0.779, 0.8879, 0.7437], ["O", 0.3684, 0.758, 0.5291], ["O", 0.7392, 0.1694, 0.8774], ["O", 0.0454, 0.9111, 0.0734], ["O", 0.8871, 0.9576, 0.8662], ["O", 0.6764, 0.4862, 0.5152], ["Sn", 0.3367, 0.1851, 0.2134], ["O", 0.8745, 0.1384, 0.4495], ["O", 0.4261, 0.6199, 0.2638], ["O", 0.707, 0.3191, 0.3257], ["O", 0.2216, 0.6142, 0.7423], ["O", 0.8287, 0.026, 0.648], ["O", 0.704, 0.7557, 0.8469], ["O", 0.7567, 0.9019, 0.3237], ["O", 0.198, 0.2948, 0.3132], ["O", 0.888, 0.4757, 0.2348], ["O", 0.3507, 0.5578, 0.9297], ["O", 0.9936, 0.2236, 0.7402], ["Sc", 0.9473, 0.2438, 0.5694], ["Sn", 0.5797, 0.3669, 0.2104], ["Sn", 0.8824, 0.6112, 0.1175], ["O", 0.4246, 0.0434, 0.6564], ["O", 0.127, 0.6661, 0.5398], ["O", 0.9824, 0.9914, 0.2736], ["O", 0.8897, 0.0967, 0.0667], ["O", 0.6189, 0.132, 0.519], ["O", 0.9348, 0.832, 0.4728], ["Sc", 0.1357, 0.3121, 0.7452], ["Sn", 0.2647, 0.5849, 0.3253], ["Sn", 0.3949, 0.6109, 0.0918], ["Sn", 0.0351, 0.3856, 0.2985], ["O", 0.0855, 0.1628, 0.9695], ["O", 0.4629, 0.2669, 0.2844], ["O", 0.0887, 0.1123, 0.5036], ["O", 0.4663, 0.4434, 0.0986], ["O", 0.5636, 0.2676, 0.7031], ["O", 0.7865, 0.5396, 0.9927], ["O", 0.8874, 0.743, 0.7061], ["O", 0.0276, 0.2691, 0.1734], ["O", 0.7804, 0.283, 0.6363], ["O", 0.8513, 0.6288, 0.4133], ["Sc", 0.6525, 0.4227, 0.6647], ["Sc", 0.9211, 0.1416, 0.8744], ["Sc", 0.0238, 0.6884, 0.3947], ["Sn", 0.0645, 0.7023, 0.6931], ["O", 0.147, 0.3845, 0.9039], ["O", 0.3144, 0.7813, 0.1036], ["O", 0.2355, 0.169, 0.7726], ["O", 0.5254, 0.9519, 0.405], ["O", 0.4619, 0.053, 0.1639], ["O", 0.5279, 0.9109, 0.9668], ["Sc", 0.7265, 0.1613, 0.3847], ["Sc", 0.8788, 0.8932, 0.1807], ["O", 0.7635, 0.4966, 0.7696], ["O", 0.6324, 0.9967, 0.7652], ["Sc", 0.4976, 0.6229, 0.8412], ["Sn", 0.5264, 0.7535, 0.5865], ["Sn", 0.7772, 0.4693, 0.379], ["Sn", 0.8388, 0.6267, 0.8407], ["O", 0.3398, 0.371, 0.7795], ["O", 0.3221, 0.2612, 0.0481], ["O", 0.8892, 0.7371, 0.9774], ["O", 0.1294, 0.7168, 0.9754]]}, "run_times": ["r²SCAN and HSE06 on the channel's crystal in our DFT code (8 atoms): 8 s on 16 vCPUs (Intel Xeon).", "melt, quench and vibrations of the glass with PET-MAD, 6 runs (112 atoms): 2,767 to 2,899 s each on 4 vCPUs (AMD EPYC).", "r²SCAN relaxation of the glass in our DFT code, 6 runs (112 atoms): 122 to 1,559 s each on 16 vCPUs (AMD EPYC, Intel Xeon).", "levels of the glass in our DFT code, once with HSE06 and twice with dielectric-dependent PBE0, 6 runs (112 atoms): 342 to 696 s each on 16 vCPUs (AMD EPYC, Intel Xeon).", "melt and quench of the insulator on the channel with PET-MAD, 10 runs (278 atoms): 900 to 1,630 s each on 16 vCPUs (AMD EPYC, Intel Xeon).", "r²SCAN relaxation of the stack in our DFT code, 10 runs (374 atoms): 197 to 1,348 s each on 16 vCPUs (Intel Xeon)."]}